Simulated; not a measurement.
{"formula": "YTa2Fe2", "space_group": "I4/mmm", "property": "magnetic ground state among collinear orders", "method": {"name": "r²SCAN", "program": "dft", "known_error": "On metals of V to Ni other than oxides and halides in our tests, it told rightly whether a magnet has a net moment or is an antiferromagnet in 82 of 96, made strong magnets' net moments 14% too large on average, and gave moments to 13 of 22 that have no magnetic order. Its competing phases and elements may have used any of our builds. Put on one zero, their energies agreed within 0.13 meV per atom in nine of ten, but about one magnetic run in fifty ended in another state."}, "notes": ["The moments are spins alone, and a site's is that within a sphere whose radius is about 0.4 of its atom's shortest bond.", "The values with spin–orbit coupling rest on a further run, with no atom moved and the spins started along c. All the others leave it out.", "r²SCAN puts the magnetic metals Cr, Fe and Co too low in energy beside many of their compounds, so one that has been made can seem unstable, most of all where that element is among its competing phases.", "Plain r²SCAN's moments in the antiferromagnetic metals that we tested were about right where the measured ones are large, but 1 to 2 μB too high where those are about 2 μB or less. Plain r²SCAN also gives moments, small or large, to many metals that have no magnetic order."], "caution": "Some of these results are doubtful; see the notes after them.", "values": {"magnetic_order": "antiferromagnetic", "kind_of_order_is_decided_in_this_method": true, "net_moment_μB_per_formula_unit": 0.0, "site_moments_μB": {"Fe": [1.24, -1.24]}, "with_spin_orbit": {"sizes_of_spin_moments_μB": {"Fe": 1.24}}, "without_it_on_the_same_k_points": {"sizes_of_spin_moments_μB": {"Fe": 1.25}}, "list_of_orders": [{"order": "the ground state's order (spins opposed in all of the Fe–Fe pairs at 2.25 Å and all at 4.07 Å)", "energy_meV_per_magnetic_atom": -29}, {"order": "spins opposed in none of the Fe–Fe pairs at 2.25 Å and all at 4.07 Å (0.9 μB on Fe)", "energy_meV_per_magnetic_atom": -19.4}, {"order": "spins opposed in all of the Fe–Fe pairs at 2.25 Å and half at 4.07 Å (0.7 μB on Fe)", "energy_meV_per_magnetic_atom": -2.0}, {"order": "no moments", "energy_meV_per_magnetic_atom": 0}]}, "structure": {"cell": {"a": 4.229, "c": 10.011}, "sites": [["Y", "2a", 0, 0, 0], ["Ta", "4d", 0, 0.5, 0.25], ["Fe", "4e", 0, 0, 0.3878]], "relaxed_in": "r²SCAN", "starting_structure": "a calculated one from the Alexandria database"}, "ground_state": {"method": "r²SCAN", "program": "dft", "energy_above_hull_meV_per_atom": 196}, "notes_on_the_results": {"notes": ["By their coarse meshes of k-points, the list's energies can be several meV off.", "Spins are opposed in all of the Fe–Fe pairs at 2.25 Å. The spins form alternating (001) layers, 2.2 to 2.8 Å apart.", "This is the lowest state found from 21 collinear starts. The list's distances and energies, per Fe, are from rougher runs with fewer k-points, on one structure close to the final one. With the two compared states relaxed and with the full k-points, this state lies 21 meV per Fe below the state without moments."]}}